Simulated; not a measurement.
{"formula": "KTlCdCl6", "space_group": "P312", "property": "relaxed structure and formation energy", "method": {"name": "r²SCAN+rVV10", "program": "our DFT code"}, "notes": ["A learned potential took the relaxation's first steps, and DFT finished it. No distortion of lower symmetry was looked for, except any that an order of spins or orbitals brings, so the crystal may be unstable against one.", "The values with spin–orbit coupling rest on a further run, with no atom moved. All the others leave it out. In our tests on six compounds, our DFT code and VASP differed by 0.01 eV per atom on average in the coupling's effect on the formation energy.", "The hull is built from a list of measured and predicted phases of these elements, in the same method. Most of those were relaxed by a learned potential and then loosely by DFT, which in a few left the potential's cell as it was.", "Without spin–orbit coupling, which lowers free atoms of Tl, Pb, Bi and Po, the cohesive energy is too high.", "The formation energy is relative to bcc K, hcp Tl, hcp Cd and Cl₂ molecules.", "Our list of phases has no other structure of this formula, so none was compared.", "The gap of a halide in r²SCAN+rVV10 is typically 25 to 35% too narrow, by our tests."], "values": {"formation_energy_eV_per_atom": -1.422, "energy_above_hull_meV_per_atom": 5, "cohesive_energy_eV_per_atom": 2.81, "band_gap_eV": 2.8, "gap_is_direct": false, "least_direct_gap_eV": 2.85, "density_g_per_cm3": 3.6, "volume_Å3_per_atom": 29.12, "magnetic_order": "none", "formation_energy_with_spin_orbit_eV_per_atom": -1.411, "band_gap_with_spin_orbit_eV": 2.79, "least_direct_gap_with_spin_orbit_eV": 2.84, "dimensions_of_bonding": 3, "is_polar": false, "nearest_neighbours_Å": {"Tl–Cl": 2.61, "Cd–Cl": 2.63, "K–Cl": 3.08}, "neighbours": {"K": "6 Cl at 3.08 Å [KCl₆ octahedron]", "Tl": "6 Cl at 2.61 Å [TlCl₆ octahedron, angles 84 to 97°]", "Cd": "6 Cl at 2.63 Å [CdCl₆ octahedron, angles 83 to 97°]", "Cl": "1 Tl at 2.61 Å, 1 Cd at 2.63 Å (Tl–Cl–Cd 96°) and 1 K at 3.08 Å"}, "shortest_distances_of_other_pairs_Å": {"Tl–Cd": 3.9}, "lowest_mixture_of_other_formulas": [{"formula": "KCdCl3", "space_group": "Pnma", "share_of_atoms": 0.556, "formation_energy_eV_per_atom": -1.818, "structure_is_from": "the Materials Project"}, {"formula": "TlCl3", "space_group": "C2/m", "share_of_atoms": 0.444, "formation_energy_eV_per_atom": -0.939, "structure_is_from": "the Materials Project"}], "energy_above_that_mixture_meV_per_atom": 5}, "structure": {"cell": {"a": 6.759, "c": 6.624}, "sites": [["K", "1a", 0, 0, 0], ["Tl", "1d", "1/3", "2/3", 0.5], ["Cd", "1f", "2/3", "1/3", 0.5], ["Cl", "6l", 0.0026, 0.3709, 0.273]], "relaxed_in": "r²SCAN+rVV10", "before_relaxation": {"source": "a calculated one from the Alexandria database", "space_group": "P312", "cell": {"a": 6.87, "c": 6.948}, "sites": [["K", "1a", 0, 0, 0], ["Tl", "1d", "1/3", "2/3", 0.5], ["Cd", "1f", "2/3", "1/3", 0.5], ["Cl", "6l", 0.0026, 0.3727, 0.2807]]}}, "notes_on_the_results": {"notes": ["Through its 6 Cl, Tl shares edges with 3 Cd. Through its 6 Cl, Cd shares edges with 3 Tl. That count leaves out K.", "No moments survive from a start with parallel spins.", "The band gap is indirect, from a point near k = (0, 0, 0.38) to Γ. The least direct gap lies at Γ. Here k is in the reciprocal axes of the conventional cell."], "on_the_method": {"known_error": "On compounds with a large volume per atom in our tests, it missed measured formation enthalpies by 0.06 eV per atom and volumes by 1.7% on average. Its competing phases and elements may have used any of our builds. Put on one zero, their energies agreed within 0.13 meV per atom in nine of ten, but about one magnetic run in fifty ended in another state."}}, "run_times": {"relaxation_and_ground_state": ["The learned potential PET-MAD, first guess at the structure, which DFT may not use (9 atoms): 12 s on 4 vCPUs (AMD EPYC).", "Our DFT code, r²SCAN+rVV10 single point, 3 runs (9 atoms): from 7 s (3×3×3 k-mesh) to 16 s (150 k-points) on 4 vCPUs, summing to 31 s.", "Our DFT code, r²SCAN+rVV10 relaxation (9 atoms, 4×4×4 k-mesh, 7 steps): 14 s on 4 vCPUs (AMD EPYC).", "Our DFT code, r²SCAN+rVV10 single point with band energies, 2 runs (9 atoms, 4×4×4 k-mesh): 10 s (bands at 27 k-points) and 25 s (bands at 48 k-points) on 4 vCPUs.", "Our DFT code, r²SCAN+rVV10+SOC single point with band energies (9 atoms, 3×3×3 k-mesh, bands at 11 k-points): 8 s on 16 vCPUs (AMD EPYC).", "Together these used 8.3 vCPU-minutes."]}}